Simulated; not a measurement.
{"subject": "A step of wet etching: the Si–O bond of Si(OH)F₂–OSi(OH)₃, attacked in water by HF₂⁻, with 3 further water molecules", "context": "The cluster is a free molecule that stands for one site of SiO₂, with no lattice to hold it. The etchant is met in buffered and dilute HF. Clusters and etchants are crossed systematically, so this needn't be a workable etch, and one step's rate isn't a film's etch rate.", "cluster_smiles": "O[Si](O)(O)[O:2][Si:1](O)(F)F", "etchant_smiles": "[F-:3].F", "numbered_atoms": "1 is the centre, 2 leaves it, and 3 or an atom like it attacks. Protons on N, O, S and halogens are free to move, so the names are of the starting forms.", "total_charge": -1, "method": {"search": "A learned potential (OrbMol-v2), with a correction for the solvent that we fitted to DFT, searched at random for the complexes, intermediates and saddles, with protons passing directly or by way of the other molecules. It kept only paths on which the named etchant breaks the named bond, though a water may bind the centre too, and which leave the cluster's other bonds whole. So an attack by another of the molecules, on another bond or on a capping group may be faster. Most of that search ran on a quicker network that we taught to copy the potential, which then refined the lowest. All structures are closed shells, so no path by way of radicals, or of the solid's own electrons and holes, was searched.", "structures_and_vibrations": "B3LYP-D4 in PySCF, in a C-PCM continuum of water with SMD's radii (but at least 2 Å for metals), then converged the lowest candidates, followed each saddle downhill to both its ends by relaxations in short steps, and gave the vibrations, by differences of its forces. Its basis is def2-SVP on H to F, and def2-TZVP on heavier atoms without the main groups' f functions, with diffuse functions on N, chalcogens and halogens. Every structure, vibration and energy here is from DFT or beyond. ", "energies": "Final energies are single points by PySCF, in the def2-TZVPD basis with density fitting, in SMD's continuum of water at 25 °C, with SMD18's radii for Br and I and at least 2 Å for each metal. Elements past Kr have def2's scalar-relativistic core potentials, and there is no other relativity, no spin–orbit coupling and no counterpoise correction. The second continuum is C-PCM, with 1.2 times the van der Waals radii (1.32 Å for H, and at least 2.4 Å for metals) and no surface tensions. The values in a vacuum are on the same structures. There most ions with two or more negative charges don't bind their last electrons, which only the basis holds in. CCSD(T) is a composite estimate of its basis limit in a vacuum, with ωB97M-V's solvation energy added: Hartree–Fock in quadruple zeta, MP2's correlation extrapolated from triple and quadruple zeta (both by PySCF), and Psi4's DLPNO-CCSD(T) less its local MP2 in triple zeta, with its normal cut-offs, but for a tight one on pairs and looser ones on triples. The bases are jun-cc-pV(n+d)Z for H, B to F and Al to Cl, cc-pwCVnZ for the d block, and aug-cc-pwCVnZ less its highest diffuse shell for the heavier p block, with core potentials from Cu on. The d block's outer cores and the heavier p block's d shells are correlated, and other cores are frozen. On 14 small reactions of ours, the local approximation was 0.014 eV (0.6% of their mean size) from canonical CCSD(T) on average, and at most 0.04 eV (3%), and bound every complex a little too weakly.", "charges_and_bond_orders": "Charges, Wiberg's bond orders (both in intrinsic atomic orbitals) and frontier levels are ωB97M-V's in SMD. Atoms are numbered by their lines in that point's own structure, and angles are in degrees.", "free_energies": "A free energy adds to each method's energy the zero-point and thermal terms of a rigid rotor and harmonic oscillator, with Grimme's free-rotor entropy for soft modes, at 1 mol/L. Each state is the lowest arrangement that was found for it, with no symmetry number or entropy of conformers, so values are for one bond. Changes of conformer and of hydrogen bonds, the moves of protons away from an intermediate's centre or within the reactants' and products' complexes, and a metal's uptake of water are all taken to be fast.", "barriers_and_rates": "The barrier is the largest rise in free energy along the path, from the separate reactants, their complex, or any intermediate that is reached before that rise's top. B3LYP-D4, with estimated thermal terms, judges which minima off the path are so reached. But where such a minimum seemed deep enough to raise the barrier, and its way in lay within about 30 kJ/mol of that top, ωB97M-V at 25 °C settles it for all methods. Every method's barrier is along the path that is lowest by ωB97M-V, which needn't be its own lowest. Rates are Eyring's, with no tunnelling or recrossing. The continuum is that of pure water at 25 °C at every temperature, which is a rough stand-in for a hot or concentrated bath, and its own entropy is counted in the energy. Bringing molecules together costs a gas's entropy here, so a barrier from the separate reactants probably grows too fast with temperature, by roughly 15 kJ/mol in 100 K, and these rates give no reliable activation energy."}, "known_errors": "These calculations missed their check against measurements, in every method. On 31 measured rates of molecules in water, ωB97M-V's barriers are 13 kJ/mol (17%) off on average, which is over a hundredfold in rate. It orders 49 of 53 clearly different pairs of molecules' rates rightly, but its differences are about as far off as the measured ones are large. Against 19 etch rates of Si, Ge and their compounds, each taken as one site's barrier, it's 27 kJ/mol (30%) off, and orders only 16 of 21 clear pairs rightly, so it doesn't predict selectivities. Its 22 activation energies are 30 kJ/mol (51%) too low on average. No molecule tested an oxidation, fluoride's attack on Si, or any bond of Si or Ge but Si–O, and nothing tested HfO₂, ZrO₂, a low-k film or any III–V compound but AlN. For Si–O bonds, ωB97M-V's barriers are 13 kJ/mol (19%) too high on average for four methylsiloxanes with H₃O⁺ and OH⁻, but 30 (30%) too low against six etch rates of silica. In our own tests, three new searches in place of the one, with an earlier and less thorough way of following them up, moved 102 barriers by 4 kJ/mol (6%) on average, 13 of them by over 10, and by at most 26. Converging and vibrating the structures again in a triple-zeta basis on every atom moved 21 smaller cases' barriers by 1.2 kJ/mol (1.4%) on average, and by at most 4. The forces leave out the grid's response. Adding it, on a finer grid, moved 34 structures' free energies by 0.3 kJ/mol on average (0.4% of a typical barrier), and by at most 3.", "separate_reactants": {"about": "The zero of every level is the cluster alone at 1 mol/L, and the etchant together with its waters at 1 mol/L, each in the continuum. The etchant's waters are arranged as in a further search, for forms with fewer hydrogen bonds, whose softer vibrations lower the free energy. ", "cluster": {"centre": "Si6", "centre's_charge": 2.1, "centre's_neighbours": [{"atoms": "Si6–O5", "group": "O(Si), which leaves", "length_ang": 1.592, "bond_order": 0.76, "charge": -1.03, "hydrogen_bonds_accepted": 0}, {"atoms": "Si6–O7", "group": "OH", "length_ang": 1.607, "bond_order": 0.8, "charge": -0.91, "hydrogen_bonds_accepted": 0, "angle_from_the_leaving_atom": 111}, {"atoms": "Si6–F8", "group": "F", "length_ang": 1.597, "bond_order": 0.64, "charge": -0.58, "hydrogen_bonds_accepted": 0, "angle_from_the_leaving_atom": 110}, {"atoms": "Si6–F9", "group": "F", "length_ang": 1.595, "bond_order": 0.65, "charge": -0.57, "hydrogen_bonds_accepted": 0, "angle_from_the_leaving_atom": 109}], "highest_filled_eV": -11.676, "lowest_empty_eV": 0.455}, "etchant_with_its_waters": {"molecules": "HF₂⁻ + 3 H₂O", "highest_filled_eV": -11.33, "imaginary_modes_counted_as_real_per_cm": ["52i"]}}, "mechanism": "associative: the centre takes a new group, and the bond breaks afterwards", "lowest_path_found": [{"point": "the reactants' complex", "molecules": "Si₂H₄O₅F₂ + HF₂⁻ + 3 H₂O", "free_energy_at_25_C_kJ_per_mol": {"ωB97M-V": 3.9, "PBE0-D3(BJ)": -6.9, "r²SCAN-D4": -13.8, "LC-ωPBE-D3(BJ)": 7.6, "ωB97M-V in C-PCM": -4.2}, "energy_without_thermal_terms_by_ωB97M-V_kJ_per_mol": -80.9, "centre": "Si6", "centre's_charge": 2.07, "centre's_neighbours": [{"atoms": "Si6–O5", "group": "O(Si), which leaves", "length_ang": 1.601, "bond_order": 0.75, "charge": -1.02, "hydrogen_bonds_accepted": 0}, {"atoms": "Si6–O7", "group": "OH", "length_ang": 1.598, "bond_order": 0.83, "charge": -0.94, "hydrogen_bonds_accepted": 1, "angle_from_the_leaving_atom": 116}, {"atoms": "Si6–F8", "group": "F", "length_ang": 1.6, "bond_order": 0.64, "charge": -0.58, "hydrogen_bonds_accepted": 0, "angle_from_the_leaving_atom": 107}, {"atoms": "Si6–F9", "group": "F", "length_ang": 1.598, "bond_order": 0.64, "charge": -0.58, "hydrogen_bonds_accepted": 0, "angle_from_the_leaving_atom": 109}]}, {"point": "saddle 1", "what": "Between the two ends of its descents, Si6–F11 forms and H19 moves from F11 to F10.", "unstable_mode_per_cm": "209i", "that_mode_mostly_changes": ["Si6–F11"], "free_energy_at_25_C_kJ_per_mol": {"ωB97M-V": 14.5, "PBE0-D3(BJ)": 15.1, "r²SCAN-D4": 5.1, "LC-ωPBE-D3(BJ)": 23.4, "ωB97M-V in C-PCM": 12.7}, "energy_without_thermal_terms_by_ωB97M-V_kJ_per_mol": -64.0, "centre": "Si6", "centre's_charge": 2.03, "centre's_neighbours": [{"atoms": "Si6–O5", "group": "O(Si), which leaves", "length_ang": 1.605, "bond_order": 0.75, "charge": -1.02, "hydrogen_bonds_accepted": 0}, {"atoms": "Si6–O7", "group": "OH", "length_ang": 1.626, "bond_order": 0.78, "charge": -0.91, "hydrogen_bonds_accepted": 0, "angle_from_the_leaving_atom": 121}, {"atoms": "Si6–F8", "group": "F", "length_ang": 1.645, "bond_order": 0.56, "charge": -0.59, "hydrogen_bonds_accepted": 1, "angle_from_the_leaving_atom": 102}, {"atoms": "Si6–F9", "group": "F", "length_ang": 1.607, "bond_order": 0.63, "charge": -0.58, "hydrogen_bonds_accepted": 0, "angle_from_the_leaving_atom": 115}, {"atoms": "Si6–F11", "group": "F", "length_ang": 2.23, "bond_order": 0.2, "charge": -0.59, "hydrogen_bonds_accepted": 1, "angle_from_the_leaving_atom": 84}], "other_changing_bonds": [{"atoms": "F10–H19", "length_ang": 1.112, "bond_order": 0.43}, {"atoms": "F11–H19", "length_ang": 1.172, "bond_order": 0.38}], "other_imaginary_modes_counted_as_real_per_cm": ["14i"]}, {"point": "intermediate 1", "what": "an adduct", "molecules": "Si₂H₄O₅F₃⁻ + HF + 3 H₂O", "free_energy_at_25_C_kJ_per_mol": {"ωB97M-V": -11.3, "PBE0-D3(BJ)": -12.4, "r²SCAN-D4": -21.8, "LC-ωPBE-D3(BJ)": -4.7, "ωB97M-V in C-PCM": -16.4}, "energy_without_thermal_terms_by_ωB97M-V_kJ_per_mol": -101.5, "centre": "Si6", "centre's_charge": 2.0, "centre's_neighbours": [{"atoms": "Si6–O5", "group": "O(Si), which leaves", "length_ang": 1.652, "bond_order": 0.68, "charge": -1.03, "hydrogen_bonds_accepted": 0}, {"atoms": "Si6–O7", "group": "OH", "length_ang": 1.673, "bond_order": 0.69, "charge": -0.88, "hydrogen_bonds_accepted": 1, "angle_from_the_leaving_atom": 123}, {"atoms": "Si6–F8", "group": "F", "length_ang": 1.717, "bond_order": 0.5, "charge": -0.65, "hydrogen_bonds_accepted": 0, "angle_from_the_leaving_atom": 92}, {"atoms": "Si6–F9", "group": "F", "length_ang": 1.719, "bond_order": 0.48, "charge": -0.62, "hydrogen_bonds_accepted": 1, "angle_from_the_leaving_atom": 90}, {"atoms": "Si6–F10", "group": "F", "length_ang": 1.636, "bond_order": 0.6, "charge": -0.6, "hydrogen_bonds_accepted": 0, "angle_from_the_leaving_atom": 117}]}, {"point": "saddle 2", "what": "Between the two ends of its descents, Si6–F10 forms and H20 moves from F10 to O12.", "unstable_mode_per_cm": "90i", "that_mode_mostly_changes": ["Si6–F10"], "free_energy_at_25_C_kJ_per_mol": {"ωB97M-V": 34.2, "PBE0-D3(BJ)": 38.9, "r²SCAN-D4": 24.2, "LC-ωPBE-D3(BJ)": 44.0, "ωB97M-V in C-PCM": 28.5}, "energy_without_thermal_terms_by_ωB97M-V_kJ_per_mol": -57.8, "centre": "Si6", "centre's_charge": 1.98, "centre's_neighbours": [{"atoms": "Si6–O5", "group": "O(Si), which leaves", "length_ang": 1.701, "bond_order": 0.59, "charge": -1.03, "hydrogen_bonds_accepted": 0}, {"atoms": "Si6–O7", "group": "OH", "length_ang": 1.722, "bond_order": 0.61, "charge": -0.88, "hydrogen_bonds_accepted": 1, "angle_from_the_leaving_atom": 90}, {"atoms": "Si6–F8", "group": "F", "length_ang": 1.677, "bond_order": 0.54, "charge": -0.63, "hydrogen_bonds_accepted": 0, "angle_from_the_leaving_atom": 90}, {"atoms": "Si6–F9", "group": "F", "length_ang": 1.693, "bond_order": 0.53, "charge": -0.64, "hydrogen_bonds_accepted": 0, "angle_from_the_leaving_atom": 164}, {"atoms": "Si6–F10", "group": "FH", "length_ang": 2.399, "bond_order": 0.14, "charge": -0.56, "hydrogen_bonds_accepted": 0, "angle_from_the_leaving_atom": 84}, {"atoms": "Si6–F11", "group": "F", "length_ang": 1.656, "bond_order": 0.55, "charge": -0.63, "hydrogen_bonds_accepted": 0, "angle_from_the_leaving_atom": 99}], "other_changing_bonds": [{"atoms": "F10–H20", "length_ang": 1.066, "bond_order": 0.48}, {"atoms": "O12–H20", "length_ang": 1.308, "bond_order": 0.34}]}, {"point": "intermediate 2", "what": "an adduct", "molecules": "Si₂H₄O₅F₄²⁻ + H₃O⁺ + 2 H₂O", "free_energy_at_25_C_kJ_per_mol": {"ωB97M-V": 17.2, "PBE0-D3(BJ)": 25.0, "r²SCAN-D4": 6.3, "LC-ωPBE-D3(BJ)": 27.2, "ωB97M-V in C-PCM": 18.3}, "energy_without_thermal_terms_by_ωB97M-V_kJ_per_mol": -87.8, "centre": "Si6", "centre's_charge": 1.95, "centre's_neighbours": [{"atoms": "Si6–O5", "group": "O(Si), which leaves", "length_ang": 1.737, "bond_order": 0.54, "charge": -1.05, "hydrogen_bonds_accepted": 0}, {"atoms": "Si6–O7", "group": "OH", "length_ang": 1.77, "bond_order": 0.54, "charge": -0.89, "hydrogen_bonds_accepted": 1, "angle_from_the_leaving_atom": 90}, {"atoms": "Si6–F8", "group": "F", "length_ang": 1.707, "bond_order": 0.51, "charge": -0.66, "hydrogen_bonds_accepted": 0, "angle_from_the_leaving_atom": 91}, {"atoms": "Si6–F9", "group": "F", "length_ang": 1.712, "bond_order": 0.5, "charge": -0.66, "hydrogen_bonds_accepted": 0, "angle_from_the_leaving_atom": 177}, {"atoms": "Si6–F10", "group": "F", "length_ang": 1.779, "bond_order": 0.42, "charge": -0.61, "hydrogen_bonds_accepted": 1, "angle_from_the_leaving_atom": 89}, {"atoms": "Si6–F11", "group": "F", "length_ang": 1.735, "bond_order": 0.47, "charge": -0.64, "hydrogen_bonds_accepted": 1, "angle_from_the_leaving_atom": 92}]}, {"point": "saddle 3", "what": "Between the two ends of its descents, H20 moves from O14 to O5.", "unstable_mode_per_cm": "555i", "that_mode_mostly_changes": ["O14–H20", "O5–H20"], "free_energy_at_25_C_kJ_per_mol": {"ωB97M-V": 1.8, "PBE0-D3(BJ)": 9.0, "r²SCAN-D4": -10.3, "LC-ωPBE-D3(BJ)": 11.2, "ωB97M-V in C-PCM": 3.9}, "energy_without_thermal_terms_by_ωB97M-V_kJ_per_mol": -87.9, "note": "By ωB97M-V, with the thermal terms, it lies under a neighbouring minimum, and so is no barrier from that side.", "centre": "Si6", "centre's_charge": 1.96, "centre's_neighbours": [{"atoms": "Si6–O5", "group": "OH(Si), which leaves", "length_ang": 1.887, "bond_order": 0.41, "charge": -0.92, "hydrogen_bonds_accepted": 0}, {"atoms": "Si6–O7", "group": "OH", "length_ang": 1.749, "bond_order": 0.57, "charge": -0.91, "hydrogen_bonds_accepted": 1, "angle_from_the_leaving_atom": 91}, {"atoms": "Si6–F8", "group": "F", "length_ang": 1.689, "bond_order": 0.53, "charge": -0.65, "hydrogen_bonds_accepted": 0, "angle_from_the_leaving_atom": 176}, {"atoms": "Si6–F9", "group": "F", "length_ang": 1.714, "bond_order": 0.49, "charge": -0.62, "hydrogen_bonds_accepted": 1, "angle_from_the_leaving_atom": 88}, {"atoms": "Si6–F10", "group": "F", "length_ang": 1.72, "bond_order": 0.49, "charge": -0.61, "hydrogen_bonds_accepted": 1, "angle_from_the_leaving_atom": 86}, {"atoms": "Si6–F11", "group": "F", "length_ang": 1.7, "bond_order": 0.49, "charge": -0.63, "hydrogen_bonds_accepted": 0, "angle_from_the_leaving_atom": 87}], "other_changing_bonds": [{"atoms": "O5–H20", "length_ang": 1.202, "bond_order": 0.41}, {"atoms": "O14–H20", "length_ang": 1.214, "bond_order": 0.41}]}, {"point": "intermediate 3", "what": "an adduct", "molecules": "Si₂H₅O₅F₄⁻ + 3 H₂O", "free_energy_at_25_C_kJ_per_mol": {"ωB97M-V": 1.1, "PBE0-D3(BJ)": 10.3, "r²SCAN-D4": -6.1, "LC-ωPBE-D3(BJ)": 12.4, "ωB97M-V in C-PCM": -4.2}, "energy_without_thermal_terms_by_ωB97M-V_kJ_per_mol": -95.4, "centre": "Si6", "centre's_charge": 1.98, "centre's_neighbours": [{"atoms": "Si6–O5", "group": "OH(Si), which leaves", "length_ang": 2.02, "bond_order": 0.31, "charge": -0.86, "hydrogen_bonds_accepted": 0}, {"atoms": "Si6–O7", "group": "OH", "length_ang": 1.735, "bond_order": 0.58, "charge": -0.89, "hydrogen_bonds_accepted": 1, "angle_from_the_leaving_atom": 88}, {"atoms": "Si6–F8", "group": "F", "length_ang": 1.686, "bond_order": 0.53, "charge": -0.64, "hydrogen_bonds_accepted": 0, "angle_from_the_leaving_atom": 84}, {"atoms": "Si6–F9", "group": "F", "length_ang": 1.677, "bond_order": 0.54, "charge": -0.64, "hydrogen_bonds_accepted": 0, "angle_from_the_leaving_atom": 176}, {"atoms": "Si6–F10", "group": "F", "length_ang": 1.677, "bond_order": 0.52, "charge": -0.64, "hydrogen_bonds_accepted": 0, "angle_from_the_leaving_atom": 86}, {"atoms": "Si6–F11", "group": "F", "length_ang": 1.718, "bond_order": 0.48, "charge": -0.62, "hydrogen_bonds_accepted": 1, "angle_from_the_leaving_atom": 86}]}, {"point": "saddle 4", "what": "Between the two ends of its descents, Si6–O5 breaks.", "unstable_mode_per_cm": "37i", "that_mode_mostly_changes": ["O5–Si6"], "free_energy_at_25_C_kJ_per_mol": {"ωB97M-V": -1.0, "PBE0-D3(BJ)": 7.7, "r²SCAN-D4": -7.1, "LC-ωPBE-D3(BJ)": 12.5, "ωB97M-V in C-PCM": -3.9}, "energy_without_thermal_terms_by_ωB97M-V_kJ_per_mol": -91.9, "note": "By ωB97M-V, with the thermal terms, it lies under a neighbouring minimum, and so is no barrier from that side.", "centre": "Si6", "centre's_charge": 2.02, "centre's_neighbours": [{"atoms": "Si6–O5", "group": "OH(Si), which leaves", "length_ang": 2.56, "bond_order": 0.12, "charge": -0.9, "hydrogen_bonds_accepted": 0}, {"atoms": "Si6–O7", "group": "OH", "length_ang": 1.701, "bond_order": 0.64, "charge": -0.88, "hydrogen_bonds_accepted": 1, "angle_from_the_leaving_atom": 81}, {"atoms": "Si6–F8", "group": "F", "length_ang": 1.663, "bond_order": 0.56, "charge": -0.62, "hydrogen_bonds_accepted": 0, "angle_from_the_leaving_atom": 78}, {"atoms": "Si6–F9", "group": "F", "length_ang": 1.641, "bond_order": 0.57, "charge": -0.62, "hydrogen_bonds_accepted": 0, "angle_from_the_leaving_atom": 176}, {"atoms": "Si6–F10", "group": "F", "length_ang": 1.692, "bond_order": 0.51, "charge": -0.61, "hydrogen_bonds_accepted": 1, "angle_from_the_leaving_atom": 84}, {"atoms": "Si6–F11", "group": "F", "length_ang": 1.677, "bond_order": 0.54, "charge": -0.63, "hydrogen_bonds_accepted": 0, "angle_from_the_leaving_atom": 81}]}, {"point": "the products' complex", "molecules": "SiHOF₄⁻ + SiH₄O₄ + 3 H₂O", "free_energy_at_25_C_kJ_per_mol": {"ωB97M-V": -18.0, "PBE0-D3(BJ)": -14.9, "r²SCAN-D4": -26.1, "LC-ωPBE-D3(BJ)": -6.6, "ωB97M-V in C-PCM": -20.6}, "energy_without_thermal_terms_by_ωB97M-V_kJ_per_mol": -111.3, "centre": "Si6", "centre's_charge": 2.04, "centre's_neighbours": [{"atoms": "Si6–O5", "group": "OH(Si), which leaves", "length_ang": 4.183, "bond_order": 0, "charge": -0.94, "hydrogen_bonds_accepted": 0}, {"atoms": "Si6–O7", "group": "OH", "length_ang": 1.653, "bond_order": 0.72, "charge": -0.91, "hydrogen_bonds_accepted": 1}, {"atoms": "Si6–F8", "group": "F", "length_ang": 1.637, "bond_order": 0.59, "charge": -0.6, "hydrogen_bonds_accepted": 0}, {"atoms": "Si6–F9", "group": "F", "length_ang": 1.727, "bond_order": 0.48, "charge": -0.62, "hydrogen_bonds_accepted": 1}, {"atoms": "Si6–F10", "group": "F", "length_ang": 1.683, "bond_order": 0.53, "charge": -0.65, "hydrogen_bonds_accepted": 0}, {"atoms": "Si6–F11", "group": "F", "length_ang": 1.635, "bond_order": 0.6, "charge": -0.6, "hydrogen_bonds_accepted": 0}]}], "barrier": {"at_25_C_kJ_per_mol": {"ωB97M-V": 45.5, "PBE0-D3(BJ)": 51.4, "r²SCAN-D4": 46.0, "LC-ωPBE-D3(BJ)": 48.8, "ωB97M-V in C-PCM": 44.9}, "range_over_the_methods_kJ_per_mol": 6.5, "that_range_as_percent_of_ωB97M-V's_barrier": 14, "by_ωB97M-V_it_runs": "from intermediate 1 to saddle 2", "its_parts_by_ωB97M-V_kJ_per_mol": {"energy_in_a_vacuum": 80.8, "the_continuum": -37.0, "zero_point_energy": -1.3, "thermal_enthalpy": -2.2, "minus_T_times_entropy": 5.3}, "the_same_rise_by_the_structures'_B3LYP-D4_kJ_per_mol": 48.2}, "rates": [{"celsius": 25, "barrier_by_ωB97M-V_kJ_per_mol": 45.5, "log10_of_the_rate_per_second_with_1_mol_per_L_of_etchant": {"ωB97M-V": 4.8, "PBE0-D3(BJ)": 3.8, "r²SCAN-D4": 4.7, "LC-ωPBE-D3(BJ)": 4.3, "ωB97M-V in C-PCM": 4.9}, "log10_of_the_dilute_rate_constant_from_the_separate_reactants_by_ωB97M-V_L_per_mol_s": 6.8}, {"celsius": 80, "barrier_by_ωB97M-V_kJ_per_mol": 48.6, "log10_of_the_rate_per_second_with_1_mol_per_L_of_etchant": {"ωB97M-V": 5.7, "PBE0-D3(BJ)": 5.0, "r²SCAN-D4": 6.0, "LC-ωPBE-D3(BJ)": 4.2, "ωB97M-V in C-PCM": 6.1}}], "another_path": {"mechanism": "associative: the centre takes a new group, and the bond breaks afterwards", "points": ["the reactants' complex", "saddle 1", "intermediate 1", {"point": "saddle 5", "what": "Between the two ends of its descents, Si6–F10 forms, H20 moves from F10 to O12, H21 moves from O12 to O14 and H24 moves from O14 to O7.", "unstable_mode_per_cm": "174i", "that_mode_mostly_changes": ["Si6–F10", "F10–H20", "O12–H20"], "free_energy_at_25_C_kJ_per_mol": {"ωB97M-V": 35.7, "PBE0-D3(BJ)": 41.5, "r²SCAN-D4": 23.2, "LC-ωPBE-D3(BJ)": 44.7, "ωB97M-V in C-PCM": 37.8}, "energy_without_thermal_terms_by_ωB97M-V_kJ_per_mol": -53.7, "centre": "Si6", "centre's_charge": 1.97, "centre's_neighbours": [{"atoms": "Si6–O5", "group": "O(Si), which leaves", "length_ang": 1.684, "bond_order": 0.6, "charge": -1.03, "hydrogen_bonds_accepted": 0}, {"atoms": "Si6–O7", "group": "OH", "length_ang": 1.729, "bond_order": 0.6, "charge": -0.88, "hydrogen_bonds_accepted": 1, "angle_from_the_leaving_atom": 89}, {"atoms": "Si6–F8", "group": "F", "length_ang": 1.684, "bond_order": 0.53, "charge": -0.63, "hydrogen_bonds_accepted": 0, "angle_from_the_leaving_atom": 91}, {"atoms": "Si6–F9", "group": "F", "length_ang": 1.697, "bond_order": 0.53, "charge": -0.64, "hydrogen_bonds_accepted": 0, "angle_from_the_leaving_atom": 167}, {"atoms": "Si6–F10", "group": "F", "length_ang": 2.296, "bond_order": 0.17, "charge": -0.56, "hydrogen_bonds_accepted": 2, "angle_from_the_leaving_atom": 86}, {"atoms": "Si6–F11", "group": "F", "length_ang": 1.662, "bond_order": 0.55, "charge": -0.63, "hydrogen_bonds_accepted": 0, "angle_from_the_leaving_atom": 98}], "other_changing_bonds": [{"atoms": "F10–H20", "length_ang": 1.169, "bond_order": 0.38}, {"atoms": "O12–H20", "length_ang": 1.181, "bond_order": 0.44}]}, {"point": "intermediate 4", "what": "an adduct", "molecules": "Si₂H₅O₅F₄⁻ + 3 H₂O", "free_energy_at_25_C_kJ_per_mol": {"ωB97M-V": -25.3, "PBE0-D3(BJ)": -12.8, "r²SCAN-D4": -29.2, "LC-ωPBE-D3(BJ)": -12.6, "ωB97M-V in C-PCM": -27.1}, "energy_without_thermal_terms_by_ωB97M-V_kJ_per_mol": -123.3, "centre": "Si6", "centre's_charge": 1.97, "centre's_neighbours": [{"atoms": "Si6–O5", "group": "O(Si), which leaves", "length_ang": 1.718, "bond_order": 0.57, "charge": -1.04, "hydrogen_bonds_accepted": 0}, {"atoms": "Si6–O7", "group": "OH₂", "length_ang": 1.926, "bond_order": 0.38, "charge": -0.7, "hydrogen_bonds_accepted": 0, "angle_from_the_leaving_atom": 88}, {"atoms": "Si6–F8", "group": "F", "length_ang": 1.714, "bond_order": 0.48, "charge": -0.62, "hydrogen_bonds_accepted": 1, "angle_from_the_leaving_atom": 89}, {"atoms": "Si6–F9", "group": "F", "length_ang": 1.681, "bond_order": 0.53, "charge": -0.64, "hydrogen_bonds_accepted": 0, "angle_from_the_leaving_atom": 95}, {"atoms": "Si6–F10", "group": "F", "length_ang": 1.695, "bond_order": 0.52, "charge": -0.65, "hydrogen_bonds_accepted": 0, "angle_from_the_leaving_atom": 172}, {"atoms": "Si6–F11", "group": "F", "length_ang": 1.715, "bond_order": 0.49, "charge": -0.64, "hydrogen_bonds_accepted": 1, "angle_from_the_leaving_atom": 92}]}, {"point": "saddle 6", "what": "Between the two ends of its descents, H21 moves from O14 to O12 and H24 moves from O7 to O14.", "unstable_mode_per_cm": "791i", "that_mode_mostly_changes": ["O14–H21", "O12–H21"], "free_energy_at_25_C_kJ_per_mol": {"ωB97M-V": 9.5, "PBE0-D3(BJ)": 13.9, "r²SCAN-D4": -7.0, "LC-ωPBE-D3(BJ)": 16.6, "ωB97M-V in C-PCM": 9.8}, "energy_without_thermal_terms_by_ωB97M-V_kJ_per_mol": -82.3, "note": "By ωB97M-V, with the thermal terms, it lies under a neighbouring minimum, and so is no barrier from that side.", "centre": "Si6", "centre's_charge": 1.96, "centre's_neighbours": [{"atoms": "Si6–O5", "group": "O(Si), which leaves", "length_ang": 1.737, "bond_order": 0.54, "charge": -1.04, "hydrogen_bonds_accepted": 0}, {"atoms": "Si6–O7", "group": "OH", "length_ang": 1.798, "bond_order": 0.5, "charge": -0.84, "hydrogen_bonds_accepted": 1, "angle_from_the_leaving_atom": 89}, {"atoms": "Si6–F8", "group": "F", "length_ang": 1.703, "bond_order": 0.51, "charge": -0.65, "hydrogen_bonds_accepted": 0, "angle_from_the_leaving_atom": 92}, {"atoms": "Si6–F9", "group": "F", "length_ang": 1.71, "bond_order": 0.51, "charge": -0.65, "hydrogen_bonds_accepted": 0, "angle_from_the_leaving_atom": 177}, {"atoms": "Si6–F10", "group": "F", "length_ang": 1.752, "bond_order": 0.45, "charge": -0.62, "hydrogen_bonds_accepted": 1, "angle_from_the_leaving_atom": 89}, {"atoms": "Si6–F11", "group": "F", "length_ang": 1.734, "bond_order": 0.47, "charge": -0.64, "hydrogen_bonds_accepted": 1, "angle_from_the_leaving_atom": 92}], "other_changing_bonds": [{"atoms": "O7–H24", "length_ang": 1.369, "bond_order": 0.29}, {"atoms": "O12–H21", "length_ang": 1.213, "bond_order": 0.42}, {"atoms": "O14–H21", "length_ang": 1.207, "bond_order": 0.42}, {"atoms": "O14–H24", "length_ang": 1.091, "bond_order": 0.55}]}, "intermediate 2", "saddle 3", "intermediate 3", "saddle 4", "the products' complex"], "barrier_at_25_C_kJ_per_mol": {"ωB97M-V": 47.0, "PBE0-D3(BJ)": 53.9, "r²SCAN-D4": 45.0, "LC-ωPBE-D3(BJ)": 49.4, "ωB97M-V in C-PCM": 54.2}}, "net_reaction": {"about": "That bond's reaction with the neutral reagent, between separate molecules in the continuum with no explicit water, each at 1 mol/L but for water, which is pure. Against eight measured equilibria, ωB97M-V's net reactions are 28 kJ/mol (109%) too favourable for the four in which HF replaces a borate's OH, and 6 (47%) off on average for the rest. Against the NBS tables (Wagman et al., J. Phys. Chem. Ref. Data 11, Suppl. 2, 1982), ωB97M-V in SMD hydrates a lone HF 14 kJ/mol (43%) too weakly, and a water 4 kJ/mol (16%) too strongly, which by itself makes the side with HF too high.", "smiles": "F + O[Si](O)(O)O[Si](O)(F)F >> O[Si](F)(F)F + O[Si](O)(O)O", "free_energy_at_25_C_kJ_per_mol": {"ωB97M-V": -22.5, "PBE0-D3(BJ)": -21.0, "r²SCAN-D4": -25.7, "LC-ωPBE-D3(BJ)": -18.8, "CCSD(T)": -22.6, "ωB97M-V in C-PCM": -18.9}, "energy_without_thermal_terms_by_ωB97M-V_kJ_per_mol": -11.9}, "other_saddles_or_held_points": {"about": "These are the structures' own B3LYP-D4 energies, with no thermal terms, above the reactants' complex. None is on the paths above.", "list": [{"between": ["intermediate 1", "an adduct"], "is_a_saddle": true, "energy_kJ_per_mol": 29.4, "changing_bonds_ang": ["Si–O 3.00"]}, {"between": ["intermediate 4", "intermediate 3"], "is_a_saddle": true, "energy_kJ_per_mol": 32.3, "changing_bonds_ang": ["O–H 1.23", "O–H 1.19", "O–H 1.03", "O–H 1.54"]}, {"between": ["intermediate 1", "an adduct"], "is_a_saddle": true, "energy_kJ_per_mol": 36.5, "changing_bonds_ang": ["Si–O 3.02", "O–H 1.43", "O–H 1.06"]}, {"between": ["an adduct", "an adduct"], "is_a_saddle": true, "energy_kJ_per_mol": 45.3, "changing_bonds_ang": ["O–H 1.22", "O–H 1.56", "O–H 1.20", "O–H 1.02"]}, {"between": ["the products' complex", "an adduct"], "is_a_saddle": true, "energy_kJ_per_mol": 46.6, "changing_bonds_ang": ["O–Si 2.64", "O–H 1.19"]}, {"between": ["an adduct", "an adduct"], "is_a_saddle": true, "energy_kJ_per_mol": 48.0, "changing_bonds_ang": ["O–H 1.18", "O–H 1.24"]}, {"between": ["the products' complex", "an adduct"], "is_a_saddle": true, "energy_kJ_per_mol": 48.5, "changing_bonds_ang": ["O–Si 2.34"]}]}, "starts_in_the_search": 9052, "series": ["Si–OSi(OH)₃, with OH or F on the centre, in which what changes is the number of F groups on the centre", "M(OH)F₂–OM(OH)₃, in which what changes is the element M", "Si(OH)F₂–OSi(OH)₃ with each etchant"], "structures_ang": {"the separate cluster": ["O -1.873 1.685 -0.777", "Si -0.954 0.345 -0.823", "O -0.607 0.201 -2.406", "O -1.655 -0.974 -0.166", "O 0.406 0.544 0.062", "Si 1.476 0.082 1.145", "O 1.828 -1.475 0.961", "F 0.938 0.383 2.619", "F 2.775 0.997 1.005", "H -2.226 1.993 0.071", "H -0.064 -0.541 -2.711", "H -2.493 -1.302 -0.526", "H 2.450 -1.937 1.546"], "the reactants' complex": ["O 2.274 0.959 0.113", "Si 1.826 -0.509 0.634", "O 3.084 -1.271 1.339", "O 1.189 -1.422 -0.561", "O 0.713 -0.402 1.833", "Si -0.577 0.311 2.459", "O -1.439 1.205 1.455", "F -1.460 -0.828 3.155", "F -0.117 1.251 3.666", "F -0.799 1.220 -2.579", "F 0.794 -0.390 -2.915", "O -2.413 0.180 -0.670", "O 0.279 2.599 -0.530", "O -1.420 -2.312 -0.168", "H 1.561 1.608 -0.162", "H 3.819 -1.571 0.784", "H 1.085 -1.033 -1.471", "H -1.858 0.802 0.602", "H 0.026 0.388 -2.773", "H -1.875 0.543 -1.412", "H -2.130 -0.765 -0.584", "H -0.133 2.171 -1.317", "H -0.344 2.409 0.195", "H -1.620 -3.034 -0.783", "H -0.467 -2.109 -0.309"], "saddle 1": ["O 2.060 -0.872 1.936", "Si 1.171 -0.774 0.577", "O 2.217 -1.049 -0.635", "O -0.056 -1.847 0.652", "O 0.531 0.730 0.398", "Si -0.579 1.840 0.732", "O -0.209 3.422 0.686", "F -0.708 1.717 2.367", "F -2.089 1.408 0.390", "F -1.066 0.343 -2.763", "F -0.574 2.163 -1.474", "O 1.192 -1.125 -3.115", "O 0.747 0.026 4.127", "O -2.053 -1.596 -1.128", "H 1.620 -0.596 2.781", "H 1.857 -1.097 -1.562", "H -0.798 -1.777 -0.008", "H -0.099 3.796 -0.202", "H -0.826 1.229 -2.137", "H 0.356 -0.610 -3.053", "H 0.917 -2.022 -3.357", "H 0.174 -0.647 4.525", "H 0.136 0.647 3.689", "H -1.752 -0.910 -1.765", "H -2.170 -2.398 -1.659"], "intermediate 1": ["O -1.816 -0.254 -1.190", "Si -0.709 -1.445 -1.364", "O 0.030 -1.425 -2.819", "O -1.500 -2.881 -1.334", "O 0.416 -1.310 -0.197", "Si 0.571 -1.398 1.445", "O -0.265 -0.405 2.501", "F -0.658 -2.592 1.561", "F 1.816 -0.214 1.396", "F 1.654 -2.473 2.035", "F 2.134 0.257 -2.848", "O -0.577 2.280 2.110", "O 1.883 1.425 -0.792", "O -0.705 2.141 -0.561", "H -1.473 0.652 -0.982", "H 0.801 -0.822 -2.918", "H -1.781 -3.183 -0.457", "H -1.107 -0.779 2.802", "H -1.388 2.537 2.574", "H 2.037 0.773 -1.927", "H -0.460 1.318 2.307", "H -1.039 2.957 -0.964", "H 1.929 0.796 -0.036", "H 0.948 1.767 -0.770", "H -0.741 2.278 0.427"], "saddle 2": ["O -2.418 -1.551 -1.726", "Si -1.187 -0.539 -1.323", "O 0.105 -0.960 -2.236", "O -1.737 0.973 -1.714", "O -0.842 -0.467 0.232", "Si -0.568 -1.334 1.670", "O 1.032 -1.694 1.146", "F -1.889 -0.572 2.368", "F -0.113 -1.795 3.234", "F 0.435 0.720 2.397", "F -1.333 -2.751 1.285", "O 1.536 1.902 0.656", "O -0.396 3.163 -0.716", "O 2.257 -0.310 -0.720", "H -2.252 -2.505 -1.698", "H 0.984 -0.731 -1.843", "H -1.989 1.141 -2.634", "H 0.841 2.390 0.130", "H 1.573 -2.097 1.839", "H 0.922 1.255 1.613", "H 1.891 1.192 0.060", "H -0.935 2.417 -1.071", "H -0.983 3.627 -0.100", "H 1.892 -0.885 0.018", "H 3.173 -0.590 -0.868"], "intermediate 2": ["O -2.191 -1.685 -1.484", "Si -1.160 -0.413 -1.301", "O 0.148 -0.587 -2.273", "O -1.903 0.943 -1.906", "O -0.769 -0.206 0.231", "Si -0.537 -1.120 1.689", "O 0.960 -1.794 1.025", "F -1.954 -0.460 2.375", "F -0.247 -1.964 3.150", "F 0.355 0.263 2.364", "F -1.470 -2.455 1.090", "O 1.456 1.780 0.658", "O -0.310 2.981 -0.780", "O 2.282 -0.287 -0.585", "H -2.180 -2.247 -0.684", "H 1.020 -0.499 -1.822", "H -2.816 1.110 -1.627", "H 0.755 2.255 0.074", "H 1.439 -2.325 1.674", "H 0.961 1.255 1.370", "H 1.891 1.042 0.087", "H -0.910 2.351 -1.242", "H 0.092 3.516 -1.482", "H 1.866 -0.945 0.076", "H 3.220 -0.510 -0.676"], "saddle 3": ["O -0.404 -2.232 2.171", "Si 0.234 -0.729 2.085", "O 1.786 -0.993 2.540", "O -0.558 0.321 3.051", "O 0.136 -0.139 0.548", "Si 0.513 1.650 0.076", "O -0.670 2.222 1.230", "F 0.939 3.208 -0.420", "F -0.677 1.529 -1.152", "F 1.675 1.005 -1.017", "F 1.677 1.647 1.315", "O 1.581 -0.978 -2.827", "O -2.457 -0.283 -2.105", "O -0.389 -1.712 -1.209", "H -1.363 -2.330 2.085", "H 2.376 -0.236 2.393", "H -0.734 1.163 2.538", "H -1.549 2.320 0.838", "H -3.259 -0.348 -1.564", "H -0.114 -0.922 -0.329", "H 1.731 -0.217 -2.222", "H 2.389 -1.511 -2.776", "H -1.964 0.485 -1.745", "H 0.326 -1.578 -1.897", "H -1.226 -1.342 -1.607"], "intermediate 3": ["O -2.476 -1.072 -1.092", "Si -1.476 0.214 -1.142", "O -0.305 0.088 -2.256", "O -2.268 1.577 -1.574", "O -0.837 0.367 0.388", "Si -0.546 -0.955 1.888", "O 0.190 -2.023 0.736", "F -1.293 0.226 2.832", "F -0.372 -1.988 3.197", "F 0.938 -0.201 2.098", "F -2.096 -1.580 1.490", "O 2.848 1.339 -0.350", "O 0.608 2.473 0.642", "O 1.807 -1.090 -1.113", "H -2.565 -1.473 -0.202", "H 0.522 -0.388 -1.977", "H -3.110 1.778 -1.138", "H -0.289 1.221 0.538", "H -0.387 -2.736 0.432", "H 2.535 0.448 -0.644", "H 3.207 1.756 -1.147", "H 1.463 2.148 0.247", "H 0.301 3.182 0.056", "H 1.263 -1.521 -0.387", "H 2.339 -1.790 -1.519"], "saddle 4": ["O -0.600 -1.129 -1.616", "Si -1.617 -0.314 -0.627", "O -2.835 -1.383 -0.405", "O -2.223 1.056 -1.284", "O -0.863 0.135 0.755", "Si 0.372 2.357 1.058", "O 1.639 1.455 0.370", "F -1.161 2.735 1.581", "F 1.081 3.814 1.317", "F -0.163 2.663 -0.518", "F 0.681 1.681 2.561", "O 0.743 -1.694 1.844", "O 0.615 -3.315 -0.367", "O 1.640 0.223 -2.014", "H 0.247 -0.645 -1.850", "H -3.579 -1.127 0.159", "H -1.653 1.839 -1.153", "H -0.259 -0.532 1.193", "H 2.150 0.946 1.016", "H 1.644 -1.342 1.911", "H 0.778 -2.356 1.109", "H 0.133 -2.641 -0.899", "H -0.007 -4.052 -0.271", "H 1.565 0.893 -2.710", "H 1.670 0.733 -1.159"], "the products' complex": ["O -0.689 -1.223 -1.510", "Si -1.932 -0.578 -0.651", "O -3.384 -1.228 -1.047", "O -2.124 0.977 -1.098", "O -1.677 -0.803 0.945", "Si 0.704 2.635 0.992", "O 1.601 1.358 0.447", "F -0.726 2.404 1.755", "F -0.168 2.734 -0.495", "F 1.498 2.598 2.476", "F 1.185 4.180 0.762", "O 0.939 -0.981 1.674", "O 0.920 -2.936 -0.254", "O 1.374 0.511 -2.112", "H 2.145 -0.023 -2.356", "H -3.539 -2.160 -0.834", "H -1.410 1.623 -0.904", "H -0.747 -0.861 1.281", "H 1.303 -0.139 1.304", "H 1.210 -1.013 2.604", "H 1.031 -2.354 0.535", "H -0.142 -1.942 -1.084", "H 0.492 -3.739 0.081", "H 0.638 -0.136 -2.005", "H 1.497 1.095 -0.506"], "saddle 5": ["O -1.486 1.442 -1.283", "Si -1.241 -0.166 -1.458", "O -2.694 -0.777 -1.947", "O -0.184 -0.410 -2.696", "O -0.694 -0.867 -0.138", "Si -0.244 -1.335 1.416", "O 1.354 -1.653 0.836", "F -1.624 -0.622 2.067", "F 0.353 -1.441 3.001", "F 0.494 0.825 1.662", "F -0.852 -2.881 1.384", "O 1.803 1.716 -0.075", "O -1.679 2.378 1.254", "O 2.226 -0.499 -1.339", "H -1.628 1.799 -0.370", "H -2.734 -1.728 -2.128", "H 0.752 -0.472 -2.401", "H 1.243 2.297 -0.618", "H 1.988 -1.830 1.544", "H 1.143 1.271 0.798", "H 2.060 0.927 -0.661", "H -0.957 1.789 1.570", "H -2.478 2.052 1.697", "H 1.959 -1.033 -0.526", "H 3.118 -0.782 -1.589"], "intermediate 4": ["O 2.021 0.668 1.564", "Si 1.386 -0.768 1.126", "O 2.677 -1.786 1.198", "O 0.245 -1.196 2.254", "O 0.696 -0.698 -0.322", "Si -0.426 -1.580 -1.278", "O -1.778 -0.313 -0.754", "F -0.095 -0.538 -2.597", "F 0.688 -2.721 -1.807", "F -1.676 -2.282 -2.181", "F -0.885 -2.547 0.062", "O 0.351 2.611 0.643", "O -1.632 0.932 1.527", "O 0.444 2.086 -2.019", "H 1.497 1.463 1.294", "H 2.524 -2.724 1.012", "H -0.382 -1.852 1.899", "H -2.683 -0.644 -0.865", "H -1.725 0.148 0.150", "H 0.460 3.561 0.800", "H 0.363 2.484 -0.343", "H -0.997 1.654 1.305", "H -1.122 0.315 2.087", "H -0.193 2.585 -2.553", "H 0.244 1.142 -2.202"], "saddle 6": ["O -2.240 -1.663 -1.471", "Si -1.204 -0.398 -1.278", "O 0.098 -0.571 -2.263", "O -1.946 0.962 -1.867", "O -0.790 -0.214 0.252", "Si -0.536 -1.153 1.691", "O 0.995 -1.776 0.984", "F -1.974 -0.574 2.397", "F -0.204 -2.056 3.104", "F 0.319 0.204 2.396", "F -1.409 -2.502 1.040", "O 1.508 1.790 0.655", "O -0.263 3.031 -0.912", "O 2.221 -0.221 -0.467", "H -2.197 -2.259 -0.697", "H 0.969 -0.467 -1.828", "H -2.847 1.147 -1.562", "H 0.844 2.259 0.067", "H 1.531 -2.262 1.626", "H 0.984 1.335 1.365", "H 1.939 0.835 0.044", "H -0.891 2.392 -1.317", "H 0.158 3.481 -1.660", "H 1.755 -0.955 0.194", "H 3.179 -0.367 -0.489"]}, "run_times": ["search by a learned potential (OrbMol-v2) plus a model of solvation (25 atoms): 567 s on 32 vCPUs (AMD EPYC).", "convergence of saddles, with the descents to their ends, by B3LYP-D4 in C-PCM water, in PySCF, 14 runs (25 atoms): 376 to 1,037 s each on 8 vCPUs (AMD EPYC, Intel Xeon).", "relaxation of the lowest candidates by B3LYP-D4 in C-PCM water, in PySCF, 8 runs (25 atoms): 51 to 642 s each on 8 vCPUs (AMD EPYC, Intel Xeon).", "vibrations by B3LYP-D4 in C-PCM water, in PySCF, 13 runs (13 to 25 atoms): 144 to 1,103 s each on 16 vCPUs (AMD EPYC, Intel Xeon).", "search by a learned potential (OrbMol-v2) plus a model of solvation, 2 runs (12 to 13 atoms): 153 to 333 s each on 16 vCPUs (AMD EPYC).", "relaxation of the lowest candidates by B3LYP-D4 in C-PCM water, in PySCF, 5 runs (2 to 13 atoms): 12 to 459 s each on 4 vCPUs (AMD EPYC).", "vibrations by B3LYP-D4 in C-PCM water, in PySCF, 4 runs (2 to 12 atoms): 7 to 189 s each on 4 vCPUs (AMD EPYC).", "search by a learned potential (OrbMol-v2) plus a model of solvation, 3 runs (2 to 9 atoms): 11 to 208 s each on 4 vCPUs (AMD EPYC).", "def2-TZVPD single points in PySCF, in four functionals in SMD water, and in ωB97M-V also in C-PCM and a vacuum, 12 runs (25 atoms): 542 to 853 s each on 8 vCPUs (AMD EPYC, Intel Xeon).", "def2-TZVPD single points in PySCF, in four functionals in SMD water, and in ωB97M-V also in C-PCM and a vacuum, 5 runs (2 to 13 atoms): 11 to 222 s each on 4 vCPUs (AMD EPYC, Intel Xeon)."]}